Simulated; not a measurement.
{"material": "amorphous SiO₂/largely crystalline HfO₂ with an oxide layer of 50% Li and 50% U", "family": "dipole layers between amorphous silica and largely crystalline hafnia", "design": {"dopant": "Li", "codopant": "U", "share": 50}, "added_cations_1e14_per_cm2": {"Li": 3.63, "U": 3.63}, "method": "Learned potentials made this structure. NEP89 quenched the two films, and PET-MAD relaxed them, and then, with every mass set to 25 u, melted the middle of the stack at 5000 K, held it at 3200 K for 4.5 ps, cooled it to 1400 K in 9 ps and then to 100 K, and relaxed it. r²SCAN at 500 eV (PAW, Γ point, dipole correction) then relaxed it for up to 12 steps, towards 0.12 eV/Å. Atoms tagged 0 stayed where the potentials put them, and those tagged 2 moved as one body. The undoped stacks' and crystalline oxides' values were calculated beforehand in the DFT code, with the same PAW files. A threshold shift is the vacuum step of a blank, which is the same stack with a layer of HfO₂, less this stack's.", "check_against_measurements": "This method missed its check: for six elements, differences between mean shifts were 0.32 V off, where 0.25 was allowed and predicting no change gives 0.44. That supports a large change's direction, and not its size. The other quantities are unchecked. No measured shift was compared for Li. No measured shift was compared for U.", "limits": "There is no silicon channel, gate metal or fixed charge, and the layer was put at the interface by hand. The potentials have no explicit long-range electrostatics. PET-MAD's energies favour large dipoles more than r²SCAN's do, so it probably exaggerates differences between layers. The slab's free faces can set its gap. The melt's height is fixed by an assumed volume for each oxide, which the added thickness mostly repeats.", "note": "This is one small glass. Its step scatters from glass to glass by 0.6 to 1.2 V, depending on the layer, so only the mean of many is a prediction. A state's shares are as the DFT code divides it among the atoms, and another division would give other shares.", "zero_of_the_shifts": "The blank only adds HfO₂ to HfO₂, which should shift nothing, yet its vacuum step lies 0.26 ± 0.05 V from that of the stack with no layer, for an unknown cause. So the zero of these shifts is unsure by about that much, and those from the blank were mostly more negative than the measured ones.", "threshold_shift_of_all_cells_V": {"mean": -0.603, "standard_error": 0.077, "cells": 122, "mean_from_the_stack_with_no_layer": -0.338}, "r2SCAN": {"vacuum_step_hafnia_less_silica_eV": -1.37, "slab_gap_eV": 1.057, "highest_filled_state_shares": {"Si": 0.0, "O": 0.95, "Hf": 0.05, "Li": 0.0, "U": 0.0}, "lowest_empty_state_shares": {"Si": 0.0, "O": 0.08, "Hf": 0.0, "Li": 0.0, "U": 0.92}, "threshold_shift_V": -0.483, "largest_force_left_eV_per_angstrom": 0.19, "dopants": {"Li": {"effective_coordination_number": 2.92, "oxygen_bond_angstrom": 1.93, "share_of_its_oxygens_on_Si": 0.82, "share_of_its_oxygens_on_Hf": 0.27}, "U": {"effective_coordination_number": 4.06, "oxygen_bond_angstrom": 1.983, "share_of_its_oxygens_on_Si": 0.26, "share_of_its_oxygens_on_Hf": 0.53}}, "Si_O_Si_bridges": 43, "oxygens_on_one_Si": 11, "O_O_bonds": 0}, "structure_from_the_learned_potentials": {"cell_angstrom": [10.5, 10.5, 29.0], "elements": "Si Si Si O O O O O Si O O O O O O O O O Si O Si O O O Si O O O O O Si O Si O O Si Si O Si Si Si O O O Si O O O Si O O Si O Si Si O O O O O O O O Si O O O Si Si O Si Si Hf O O Hf Hf O Hf O O O O O O Hf O Hf O Hf Hf O O Hf Hf O O O O Hf O O Hf O O O O Hf Hf Hf O Hf O O O O O Hf O O O O O Hf O Hf Hf O Hf O O O Hf O Hf O O O O O Hf O O O Li Li O U O U O O O O O O Li O U O U O O O O Li", "tags": "1010001100100101101101001010101101011000111101100110110100011001010110001221222122211212222212121222111211211122111121211121212211112222212111211111111111111111111111", "positions_angstrom": [[4.506, 9.294, 11.011], [5.356, 6.507, 5.951], [5.123, 1.404, 9.561], [4.18, 5.397, 5.79], [1.628, 4.806, 5.718], [1.114, 8.47, 7.885], [4.63, 2.76, 10.325], [6.99, 3.943, 10.268], [8.049, 5.33, 6.162], [6.78, 2.412, 8.615], [7.692, 0.612, 17.703], [6.089, 2.103, 6.098], [2.906, 4.525, 8.014], [0.844, 1.028, 10.643], [0.042, 10.028, 6.086], [3.604, 0.742, 13.178], [4.177, 8.592, 14.361], [6.75, 5.894, 5.357], [3.279, 5.517, 9.261], [6.446, 7.468, 13.632], [1.043, 8.726, 6.292], [5.248, 8.297, 9.927], [2.514, 9.02, 5.733], [9.442, 9.755, 8.419], [0.125, 1.989, 9.479], [4.476, 9.098, 7.637], [6.548, 0.94, 10.308], [7.927, 3.803, 6.671], [3.082, 8.996, 11.647], [8.487, 1.21, 6.868], [9.496, 5.624, 11.59], [9.94, 3.908, 19.773], [0.017, 8.71, 9.042], [0.269, 4.688, 11.994], [3.513, 2.834, 6.077], [10.186, 8.782, 11.968], [7.554, 2.352, 10.181], [0.571, 7.324, 5.632], [4.574, 1.642, 6.45], [4.758, 7.742, 8.471], [5.481, 4.074, 10.808], [9.052, 2.035, 9.644], [5.64, 9.438, 12.19], [0.781, 9.235, 13.139], [0.358, 5.767, 6.071], [0.833, 3.398, 9.696], [0.548, 8.985, 10.533], [5.62, 6.753, 7.533], [9.351, 6.058, 8.597], [2.231, 5.349, 10.47], [9.229, 5.248, 9.994], [4.083, 9.208, 6.056], [4.717, 5.297, 10.044], [1.42, 4.068, 11.058], [9.804, 0.37, 7.29], [9.526, 7.494, 9.234], [4.896, 7.964, 5.331], [0.142, 5.61, 7.692], [4.504, 1.344, 8.055], [9.116, 0.288, 14.801], [8.907, 9.723, 11.999], [0.369, 1.413, 7.994], [4.37, 0.25, 5.632], [7.442, 3.691, 12.725], [9.456, 5.36, 5.336], [6.377, 3.081, 16.499], [3.315, 7.041, 8.637], [7.011, 6.892, 15.038], [5.649, 8.898, 13.753], [8.207, 6.273, 7.483], [3.06, 4.377, 6.39], [7.349, 2.369, 7.079], [7.936, 9.768, 16.059], [9.792, 5.213, 23.612], [6.296, 8.02, 23.668], [9.525, 7.031, 17.16], [1.046, 9.171, 23.237], [9.794, 10.463, 23.614], [8.043, 3.921, 23.241], [4.144, 0.255, 10.315], [1.044, 7.702, 21.846], [1.042, 5.177, 21.654], [2.793, 5.214, 23.608], [5.818, 4.045, 12.427], [6.237, 8.976, 19.66], [2.794, 1.338, 22.138], [0.834, 6.674, 17.927], [8.046, 9.17, 23.241], [6.291, 2.771, 23.669], [6.293, 1.334, 22.143], [1.044, 3.922, 23.236], [8.042, 2.45, 21.855], [8.211, 3.281, 18.192], [2.795, 6.588, 22.138], [4.634, 5.065, 19.545], [4.552, 10.427, 21.656], [9.535, 5.303, 16.282], [2.795, 8.024, 23.664], [4.549, 5.178, 21.656], [4.544, 3.921, 23.238], [2.866, 1.356, 19.894], [5.973, 7.534, 16.166], [0.924, 10.054, 19.597], [8.045, 7.7, 21.852], [0.964, 0.773, 17.932], [7.916, 2.372, 11.837], [8.043, 5.174, 21.658], [0.921, 5.37, 19.438], [8.272, 3.744, 15.964], [4.558, 10.122, 19.566], [4.547, 7.702, 21.85], [9.792, 1.335, 22.141], [2.814, 5.924, 20.001], [4.334, 3.444, 18.376], [6.342, 3.828, 19.743], [7.862, 6.113, 18.053], [8.043, 10.425, 21.658], [6.304, 2.331, 18.304], [6.293, 5.212, 23.615], [2.8, 6.552, 15.427], [8.245, 5.091, 12.445], [10.113, 9.162, 16.489], [1.042, 10.427, 21.654], [8.051, 10.069, 19.458], [9.797, 8.023, 23.664], [6.319, 7.444, 18.276], [4.548, 9.171, 23.239], [1.042, 2.45, 21.847], [8.149, 4.852, 19.617], [9.718, 1.068, 19.913], [4.681, 6.171, 17.846], [4.718, 0.88, 17.988], [6.295, 6.585, 22.142], [4.545, 2.452, 21.849], [9.793, 6.586, 22.14], [6.294, 10.461, 23.617], [2.795, 10.464, 23.607], [6.228, 6.343, 20.024], [2.792, 2.774, 23.662], [7.947, 8.616, 17.821], [10.087, 2.433, 18.346], [6.348, 1.01, 20.026], [9.794, 2.773, 23.666], [9.71, 6.331, 20.06], [2.544, 8.31, 13.279], [5.432, 4.603, 16.087], [4.518, 8.854, 17.697], [2.245, 0.774, 12.03], [7.906, 3.092, 14.139], [3.61, 7.796, 16.398], [6.489, 9.905, 14.711], [2.777, 2.196, 16.132], [8.386, 7.713, 15.409], [2.74, 9.238, 19.573], [9.81, 9.026, 19.521], [2.204, 9.514, 15.932], [8.54, 0.882, 13.008], [6.981, 5.329, 15.242], [0.552, 10.495, 15.33], [9.832, 7.161, 11.997], [2.863, 2.004, 17.926], [1.106, 1.237, 13.973], [9.804, 2.384, 16.388], [2.232, 2.925, 11.864], [1.396, 3.538, 18.369], [7.328, 9.815, 11.117]]}, "structure_after_r2SCAN": {"cell_angstrom": [10.5, 10.5, 29.0], "elements": "Si Si Si O O O O O Si O O O O O O O O O Si O Si O O O Si O O O O O Si O Si O O Si Si O Si Si Si O O O Si O O O Si O O Si O Si Si O O O O O O O O Si O O O Si Si O Si Si Hf O O Hf Hf O Hf O O O O O O Hf O Hf O Hf Hf O O Hf Hf O O O O Hf O O Hf O O O O Hf Hf Hf O Hf O O O O O Hf O O O O O Hf O Hf Hf O Hf O O O Hf O Hf O O O O O Hf O O O Li Li O U O U O O O O O O Li O U O U O O O O Li", "tags": "1010001100100101101101001010101101011000111101100110110100011001010110001221222122211212222212121222111211211122111121211121212211112222212111211111111111111111111111", "positions_angstrom": [[4.384, 9.267, 11.008], [5.356, 6.507, 5.951], [5.09, 1.36, 9.558], [4.18, 5.397, 5.79], [1.628, 4.806, 5.718], [1.114, 8.47, 7.885], [4.523, 2.672, 10.358], [6.867, 3.874, 10.341], [8.049, 5.33, 6.162], [6.78, 2.412, 8.615], [7.24, 0.469, 17.547], [6.089, 2.103, 6.098], [2.906, 4.525, 8.014], [0.897, 1.062, 10.568], [0.042, 10.028, 6.086], [3.641, 1.011, 13.141], [3.871, 8.425, 14.23], [6.75, 5.894, 5.357], [3.218, 5.53, 9.262], [6.188, 7.336, 13.566], [1.043, 8.726, 6.292], [5.17, 8.264, 9.96], [2.514, 9.02, 5.733], [9.442, 9.755, 8.419], [0.11, 2.013, 9.461], [4.476, 9.098, 7.637], [6.513, 0.926, 10.301], [7.927, 3.803, 6.671], [2.941, 9.108, 11.661], [8.487, 1.21, 6.868], [9.326, 5.588, 11.543], [9.337, 3.7, 19.647], [0.017, 8.71, 9.042], [0.158, 4.752, 11.974], [3.513, 2.834, 6.077], [10.003, 8.71, 11.942], [7.532, 2.319, 10.163], [0.571, 7.324, 5.632], [4.574, 1.642, 6.45], [4.758, 7.742, 8.471], [5.356, 3.986, 10.863], [9.033, 2.03, 9.621], [5.484, 9.401, 12.211], [0.449, 8.857, 13.3], [0.358, 5.767, 6.071], [0.753, 3.45, 9.68], [0.468, 8.956, 10.578], [5.62, 6.753, 7.533], [9.351, 6.058, 8.597], [2.079, 5.468, 10.4], [9.097, 5.208, 9.948], [4.083, 9.208, 6.056], [4.586, 5.226, 10.147], [1.314, 4.178, 11.022], [9.804, 0.37, 7.29], [9.545, 7.481, 9.221], [4.896, 7.964, 5.331], [0.142, 5.61, 7.692], [4.504, 1.344, 8.055], [8.913, 0.145, 14.638], [8.822, 9.765, 11.935], [0.369, 1.413, 7.994], [4.37, 0.25, 5.632], [7.392, 3.578, 12.709], [9.456, 5.36, 5.336], [5.929, 2.896, 16.223], [3.315, 7.041, 8.637], [6.66, 6.683, 14.982], [5.381, 8.75, 13.722], [8.207, 6.273, 7.483], [3.06, 4.377, 6.39], [7.349, 2.369, 7.079], [7.68, 9.629, 16.009], [9.168, 4.996, 23.39], [5.672, 7.802, 23.445], [9.022, 6.991, 17.453], [0.422, 8.954, 23.014], [9.17, 10.246, 23.391], [7.419, 3.703, 23.019], [4.109, 0.212, 10.271], [0.42, 7.484, 21.624], [0.418, 4.959, 21.432], [2.169, 4.996, 23.386], [5.708, 3.868, 12.495], [5.611, 8.788, 19.536], [2.17, 1.12, 21.916], [0.463, 6.719, 17.896], [7.422, 8.953, 23.019], [5.667, 2.553, 23.446], [5.669, 1.117, 21.921], [0.419, 3.704, 23.014], [7.418, 2.232, 21.632], [7.616, 3.024, 18.071], [2.171, 6.37, 21.916], [3.997, 4.854, 19.335], [3.928, 10.209, 21.433], [9.171, 5.056, 16.872], [2.171, 7.806, 23.441], [3.925, 4.96, 21.434], [3.92, 3.703, 23.016], [2.316, 1.098, 19.694], [5.421, 7.087, 16.002], [0.366, 9.77, 19.388], [7.421, 7.483, 21.63], [0.43, 0.568, 17.808], [7.938, 2.32, 11.798], [7.419, 4.956, 21.436], [0.336, 5.157, 19.169], [7.888, 3.647, 16.004], [3.953, 9.94, 19.338], [3.922, 7.484, 21.628], [9.168, 1.117, 21.918], [2.18, 5.64, 19.835], [3.703, 3.265, 18.062], [5.696, 3.626, 19.479], [7.131, 5.927, 17.876], [7.419, 10.207, 21.436], [5.682, 2.159, 18.02], [5.669, 4.994, 23.393], [2.358, 6.37, 15.134], [8.132, 4.994, 12.436], [9.698, 9.037, 16.425], [0.418, 10.209, 21.432], [7.422, 9.894, 19.294], [9.173, 7.805, 23.442], [5.676, 7.261, 18.14], [3.924, 8.954, 23.016], [0.418, 2.232, 21.625], [7.523, 4.639, 19.385], [9.125, 0.794, 19.749], [3.933, 6.13, 17.793], [4.104, 0.713, 17.72], [5.671, 6.367, 21.92], [3.92, 2.234, 21.626], [9.169, 6.368, 21.918], [5.67, 10.244, 23.395], [2.171, 10.246, 23.384], [5.583, 6.124, 19.843], [2.168, 2.556, 23.44], [7.302, 8.48, 17.712], [9.508, 2.211, 18.266], [5.743, 0.83, 19.775], [9.17, 2.555, 23.443], [9.067, 6.17, 19.676], [2.264, 8.157, 13.108], [5.44, 3.727, 14.59], [4.069, 8.701, 17.408], [2.316, 0.967, 11.956], [7.722, 2.922, 14.124], [3.178, 7.556, 16.179], [6.171, 9.699, 14.763], [1.975, 1.72, 15.873], [7.971, 7.491, 15.527], [2.185, 8.994, 19.328], [9.222, 8.766, 19.208], [1.832, 9.398, 15.762], [8.742, 0.947, 12.869], [6.801, 5.116, 14.955], [0.264, 10.283, 15.119], [9.512, 7.141, 11.886], [2.257, 1.81, 17.699], [0.864, 0.967, 13.478], [9.344, 2.238, 16.31], [2.209, 3.111, 11.843], [0.859, 3.31, 18.252], [7.179, 9.86, 11.252]]}, "run_times": ["melt and quench of 2 cells with the learned potential PET-MAD, 64 runs (166 atoms): 2,204 to 5,526 s each on 4 vCPUs (AMD EPYC, Intel Xeon).", "r²SCAN relaxation, 127 runs (166 atoms): 460 to 5,782 s each on 16 vCPUs (AMD EPYC, Intel Xeon).", "HSE06 single point, 4 runs (166 atoms): 668 to 1,312 s each on 16 vCPUs (AMD EPYC, Intel Xeon)."]}